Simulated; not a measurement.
{"formula": "SrCuSbSe3", "space_group": "P2_1/m", "property": "electric field gradients and quadrupole couplings", "method": {"name": "r²SCAN+rVV10", "program": "dft", "known_error": "In our tests on 74 crystals, 83 quadrupole couplings of various elements lay typically 10% from the measured ones, and within 25% four times in five, though small ones can be far off."}, "notes": ["The gradients are for atoms at rest. Vzz is the tensor's principal value of largest size. A coupling is the size of eQVzz/h, for the isotope's tabulated quadrupole moment Q (Stone, IAEA, INDC(NDS)-0833, 2021). A site's number counts its element's sites in the structure's order.", "Spin–orbit coupling is left out, which can move the gradients at and beside Sb. In our tests it moved some heavy elements' by next to nothing, and Bi's in Bi₂Se₃ by over half.", "The remaining notes are on the crystal's structure and ground state.", "r²SCAN+rVV10 puts Cu's and Ag's filled d levels too high, so such a compound's gap is typically 0.6 to 1.1 eV too narrow, and can close."], "values": {"sites": {"Sr": {"Vzz_1e21_V_per_m2": 1.79, "asymmetry": 0.65, "isotope": "87Sr", "quadrupole_coupling_size_MHz": 13.2, "highest_NQR_line_MHz": 2.12}, "Cu": {"Vzz_1e21_V_per_m2": 1.93, "asymmetry": 0.25, "Vzz_axis": "along c (towards a neighbouring Se)", "isotope": "63Cu", "quadrupole_coupling_size_MHz": 10.3, "highest_NQR_line_MHz": 5.18}, "Sb": {"Vzz_1e21_V_per_m2": -5.55, "asymmetry": 0.22, "isotope": "121Sb", "quadrupole_coupling_size_MHz": 72.9, "highest_NQR_line_MHz": 21.7}, "Se1": {"Vzz_1e21_V_per_m2": -9.32, "asymmetry": 0.1}, "Se2": {"Vzz_1e21_V_per_m2": -1.9, "asymmetry": 0.79}, "Se3": {"Vzz_1e21_V_per_m2": 5.23, "asymmetry": 0.8}}}, "structure": {"cell": {"a": 8.588, "b": 4.071, "c": 8.912, "beta": 103.3}, "sites": [["Sr", "2e", 0.1812, 0.25, 0.2443], ["Cu", "2e", 0.0721, 0.25, 0.5773], ["Sb", "2e", 0.6677, 0.25, 0.158], ["Se", "2e", 0.1061, 0.25, 0.8689], ["Se", "2e", 0.5652, 0.25, 0.8278], ["Se", "2e", 0.7793, 0.25, 0.4837]], "relaxed_in": "r²SCAN+rVV10", "starting_structure": "a calculated one from the Alexandria database"}, "ground_state": {"method": "r²SCAN+rVV10", "program": "dft", "energy_above_hull_meV_per_atom": 49, "magnetic_order": "none"}, "notes_on_the_results": {"notes": ["By Löwdin's projections, Cu's d orbitals hold 9.83 electrons, and dxy + dx²−y² − (dxz + dyz)/2 − dz² is 0.00, with z along the axis of Vzz. These counts move charge from anions to cations, so they compare only between sites with like neighbours, and to about 0.03 electron. A positive imbalance makes Vzz more positive, but uneven p orbitals, which aren't counted, often outweigh it."]}, "run_times": {"this_property": ["r²SCAN+rVV10 single point with electric field gradients (12 atoms, 144 k-points): 11 s on 16 vCPUs (AMD EPYC).", "r²SCAN+rVV10 single point (12 atoms, 144 k-points): 18 s on 16 vCPUs (AMD EPYC).", "Together these used 7.7 vCPU-minutes."]}}